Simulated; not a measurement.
{"formula": "K2Sc2NpSe6", "space_group": "C2/m", "property": "refractive index and optical absorption", "method": {"name": "r²SCAN+rVV10 by independent particles, moved to HSE06's gap, without excitons, local fields, phonons or spin–orbit coupling", "program": "dft", "known_error": "We have no test on magnets, and in our tests on 54 other crystals with direct gaps over 1.2 eV, it missed the refractive index measured below the gap by 3% on average."}, "notes": ["In a magnet one shift for all transitions is crude, and those within an ion's own shell, which colour many such crystals, are missing. With Np, spin–orbit coupling could lower the edge by anything from almost nothing to about 1.2 eV, and no value from this spectrum is corrected for that. If p, d or f levels of Np form a band edge, spin–orbit coupling mixes them, which can brighten a weak or forbidden transition, though not one that parity forbids, and can shrink the spread between polarisations. r²SCAN+rVV10 misplaces the f levels of Np, so the transitions from or to them are unreliable.", "Spin–orbit coupling, which is left out, splits a partly filled f shell, and may change the gap and this spectrum markedly.", "The onsets share the error of HSE06's gap. We have no test on such magnets, and in our tests on four magnetic dioxides of actinides HSE06 missed the measured gap by 0.3 eV on average.", "The remaining notes are on the crystal's structure and ground state.", "A partly filled 5f shell has several states in r²SCAN, and a calculation can end in one that is up to 0.1 eV per atom above the lowest, with another gap and another ranking of the magnetic orders.", "The ground state's moments on neptunium are the spins alone, without the orbital moments that spin–orbit coupling brings. The real moments on neptunium, and their order, may be quite different, or they may vanish.", "r²SCAN puts the filled 5f levels of neptunium too high and the empty ones too low, so the real gap may be much wider than r²SCAN's.", "With spin–orbit coupling a gap in r²SCAN+rVV10 is usually too narrow, so it needn't be nearer the real one than the gap without.", "r²SCAN+rVV10 can choose the wrong magnetic order, or give one to a crystal that really has none."], "caution": "The crystal's structure or ground state is in some doubt; see the notes after the results.", "values": {"refractive_index_at_long_wavelengths": 2.36, "electronic_permittivity": 5.58, "refractive_index_at_589_nm": 2.56, "refractive_index_at_589_nm_by_polarisation": {"perpendicular to the ab plane": 2.3, "along b": 2.68, "along a": 2.69}, "birefringence_at_long_wavelengths": 0.254, "birefringence_at_589_nm": 0.384, "abbe_number": null, "onset_of_direct_absorption_at_1_per_μm_eV": 2.59, "onset_above_band_gap_eV": 0.31, "onset_of_direct_absorption_at_10_per_μm_eV": 3.1, "direct_absorption_at_589_nm_per_μm": 0, "efficiency_of_an_ideal_solar_cell_0.5_μm_thick_by_direct_absorption_percent": 10.7}, "structure": {"cell": {"a": 6.885, "b": 11.993, "c": 8.014, "beta": 106.52}, "sites": [["K", "4g", 0, 0.1649, 0], ["Sc", "4h", 0, 0.333, 0.5], ["Np", "2c", 0, 0, 0.5], ["Se", "4i", 0.279, 0, 0.3019], ["Se", "8j", 0.2367, 0.1711, 0.6978]], "relaxed_in": "r²SCAN+rVV10", "starting_structure": "a calculated one from the Alexandria database"}, "ground_state": {"method": "r²SCAN+rVV10", "program": "dft", "energy_above_hull_meV_per_atom": 8, "magnetic_order": "antiferromagnetic"}, "notes_on_the_results": {"notes": ["Every transition is moved up by 0.98 eV, which makes the least direct gap 2.42 eV, as in HSE06. The band gap in HSE06 is 2.29 eV, and without phonons nothing is absorbed between the two.", "The transition across r²SCAN+rVV10's least direct gap is forbidden or nearly so: its Kane energy 2|p|²/m is under 0.01 eV. The first transition at that point whose mean Kane energy is 1 eV or more lies 1.39 eV higher.", "Some polarisation reaches 1 per μm at 2.44 eV, and at 2.92 eV all of them do, a spread of 0.49 eV. The first polarisation lies along b and the last perpendicular to the ab plane, 90° apart. In between, the strongest absorption falls back to 1.6 per μm, at 2.56 eV.", "Up to 9 eV, the mean ε₂, smoothed by 0.1 eV, has peaks of 8.3 at 4.2 eV and 6.5 at 5.7 eV.", "The mean index rises by 0.2373 from 656 to 486 nm, for an Abbe number of 6.6, which doesn't count, since the crystal absorbs at or near those wavelengths.", "Sunlight (AM1.5G) offers 9.2 mA/cm² above the band gap of 2.29 eV, of which a film 500 nm thick on a mirror, with no reflection at its front, absorbs 5.9 by direct transitions. With only the radiative loss of a perfect absorber with that gap, a film's efficiency would be 10.7%.", "The remaining notes are on the crystal's structure and ground state.", "The ground state's band edges weren't searched for again with spin–orbit coupling, so its gap with that may be too wide."]}, "run_times": {"this_property": ["HSE06 single point with band energies, 2 runs (22 atoms, 12 k-points, bands at 6 k-points, spin-polarised): 11 to 21 min each on 32 vCPUs (Intel Xeon).", "PBEsol+U single point, 2 runs (22 atoms, 6 k-points, spin-polarised): 17 to 33 s each on 4 vCPUs (AMD EPYC).", "PBEsol+U single point (22 atoms, 6 k-points, spin-polarised): 68 s on 16 vCPUs (AMD EPYC).", "PBEsol+U search for the lowest filling of the orbitals (22 atoms, 6 k-points, spin-polarised, light settings): 3.5 min on 4 vCPUs (AMD EPYC).", "r²SCAN+rVV10 single point with independent-particle optics, 2 runs (22 atoms, 60 k-points, spin-polarised): 2.2 min (1 k-point for the optics, 79 empty bands) and 67 min (156 empty bands, k·p interpolation between the k-points) on 16 vCPUs.", "Together these used 36 vCPU-hours."]}}